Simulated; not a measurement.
{"formula": "CaY2VO6", "space_group": "P1", "property": "magnetic ground state among collinear orders", "method": {"name": "r²SCAN+U (U = 1 eV on V)", "program": "dft", "known_error": "On oxides and halides with a U in our tests, it told rightly whether a magnet has a net moment or is an antiferromagnet in 158 of 184, missed measured ordered moments by 0.3 μB on average, and gave an order to 10 of 11 that really have none. Its competing phases and elements may have used any of our builds. Put on one zero, their energies agreed within 0.13 meV per atom in nine of ten, but about one magnetic run in fifty ended in another state."}, "notes": ["The moments are spins alone, and a site's is that within a sphere whose radius is about 0.4 of its atom's shortest bond.", "A label such as O6 counts that element's sites, in the structure's order.", "A U can give moments to a compound with one d electron that really has none, as it does the metal SrVO₃, and VO₂, whose ions really pair."], "caution": "Some of these results are doubtful; see the notes after them.", "values": {"magnetic_order": "ferromagnetic", "kind_of_order_is_decided_in_this_method": false, "net_moment_μB_per_formula_unit": 1.0, "magnetisation_T": 0.09, "site_moments_μB": {"V": 0.78, "O6": -0.04}, "list_of_orders": [{"order": "parallel spins", "energy_meV_per_magnetic_atom": 0}, {"order": "spins opposed in all of the V–V pairs at 5.54 Å, half at 5.59 Å, none at 5.77 Å and all at 5.79 Å", "energy_meV_per_magnetic_atom": 0.1}, {"order": "spins opposed in none of the V–V pairs at 5.54 Å, none at 5.59 Å, all at 5.77 Å and all at 5.79 Å", "energy_meV_per_magnetic_atom": 0.2}, {"order": "spins opposed in all of the V–V pairs at 5.54 Å, half at 5.59 Å, none at 5.77 Å and none at 5.79 Å", "energy_meV_per_magnetic_atom": 0.2}]}, "structure": {"cell": {"a": 5.537, "b": 5.591, "c": 5.771, "alpha": 91.2, "beta": 117.74, "gamma": 119.62}, "sites": [["Ca", "1a", 0, 0, 0], ["Y", "1a", 0.5514, 0.273, 0.8287], ["Y", "1a", 0.5636, 0.7853, 0.3396], ["V", "1a", 0.976, 0.4855, 0.4646], ["O", "1a", 0.0673, 0.3938, 0.1976], ["O", "1a", 0.0703, 0.2265, 0.6615], ["O", "1a", 0.442, 0.8372, 0.6651], ["O", "1a", 0.5185, 0.1246, 0.1876], ["O", "1a", 0.8072, 0.675, 0.192], ["O", "1a", 0.8353, 0.5899, 0.6559]], "relaxed_in": "r²SCAN+U (U = 1 eV on V)", "starting_structure": "a calculated one from the Alexandria database"}, "ground_state": {"method": "r²SCAN+U", "program": "dft", "energy_above_hull_meV_per_atom": 104}, "notes_on_the_results": {"notes": ["By their coarse meshes of k-points, the list's energies can be several meV off.", "The lowest orders that were compared lie within 1 meV per magnetic atom of each other, so in this method the crystal would order only below about 10 K, if at all, unless other pairs of spins couple more strongly.", "The magnetic order is undecided, since the lowest states are too close to rank with confidence. One of them has opposed spins and no net moment, and the values are for another.", "This is the lowest state found from nine collinear starts. The list's distances and energies, per V, are from rougher runs with fewer k-points, on the structure relaxed from parallel spins. With the full k-points, and relaxed only where that promised a gain, the best other state lies 0.1 meV per V higher. The gap depends on the order: in r²SCAN+U and on the same k-points, another state, with opposed spins and no net moment, has a gap that is 0.09 eV wider. The list leaves out further states, from +0.3 up.", "The electrons with a U may settle in several states, and this is the lowest that a search found in this cell."]}}